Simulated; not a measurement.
{"formula": "Mg2Sn2As3P", "space_group": "C2", "property": "point defect", "of": {"defect": "P vacancy"}, "method": {"name": "r²SCAN+rVV10 supercell at one k-point, searched from several starting structures in PBEsol, corrected for its size, and set against HSE06's band edges", "program": "VASP 6.6.1, with our DFT code for the band edges and the permittivity, and pydefect 0.10.1 for the correction", "known_error": "Seven anion vacancies' levels were 0.6 eV from measured ones on average; formation energies were 0.5 eV off for Schottky and Frenkel pairs, nearly all in halides, and a like calculation of neutral oxygen vacancies was 0.8 eV off."}, "notes": ["Charges from +3 to −1 were calculated, in a supercell of 48 atoms whose images lie 11.2 Å apart. There, at one mean-value k-point, away from Γ, VASP relaxed 13 defect structures with PBEsol, and then, with r²SCAN+rVV10, the best at each charge that the defect held. A relaxation stops, often at its first step in the second functional, once it is predicted to gain under 4 meV more in the first or 8 meV in the second, and that gain is counted. One that runs out of steps may have up to 50 meV left. The size correction (after Kumagai and Oba) uses a static permittivity of 11.3 to 12.2 by axis.", "The remaining notes are on the crystal's structure and ground state.", "The gap in r²SCAN+rVV10 is typically 20 to 30% too narrow, by our tests."], "structure": {"cell": {"a": 13.186, "b": 6.044, "c": 6.004, "beta": 116.86}, "sites": [["Mg", "4c", 0.121, 0, 0.8629], ["Sn", "4c", 0.1242, 0.5105, 0.3777], ["As", "2a", 0, 0.2578, 0], ["As", "4c", 0.2502, 0.2579, 0.7533], ["P", "2b", 0, 0.7493, 0.5]], "relaxed_in": "r²SCAN+rVV10", "starting_structure": "a calculated one from the Open Quantum Materials Database"}, "values": {"host_band_gap_eV": 1.49, "stable_charges": [1, 0, -1], "transition_levels": [{"charges": "+1/0", "above_valence_band_eV": 0.63, "below_conduction_band_eV": 0.86}, {"charges": "0/-1", "above_valence_band_eV": 0.85, "below_conduction_band_eV": 0.63}], "formation_energy_with_fermi_level_at_valence_band_top_eV": {"+3": 1.75, "+2": 1.75, "+1": 1.23, "0": 1.86, "-1": 2.71}, "formation_energy_with_fermi_level_in_mid_gap_eV": 1.86, "growth_for_these_energies": {"favours_the_defect": "most", "chemical_potentials_from_elements_at_0_K_eV": {"P": -0.19}, "in_equilibrium_with": ["solid Mg₃P₂ from the Materials Project", "solid MgP₄ from the Materials Project"]}, "unpaired_electrons": {"+1": 0, "0": 1, "-1": 0}, "capture_of_a_carrier": {"charge_before": -1, "captures": "hole", "zero_phonon_line_eV": 0.85, "relaxation_energy_eV": 0.19, "mean_phonon_energy_meV": 15, "huang_rhys_factor": 12.9, "classical_barrier_to_nonradiative_capture_eV": 0.58, "emission_peak_if_radiative_eV": 0.66, "emission_width_at_300_K_eV": 0.24}}, "ground_state": {"method": "r²SCAN+rVV10", "program": "our DFT code", "energy_above_hull_meV_per_atom": 2, "magnetic_order": "none"}, "notes_on_the_results": {"notes": ["Aligned by the mean electrostatic potential, HSE06's valence-band top lies 0.20 eV below r²SCAN+rVV10's, and its conduction-band bottom 0.11 eV above r²SCAN+rVV10's, whose gap is 1.17 eV with the supercell's settings. These values leave out spin–orbit coupling, which narrows the ground state's gap by 0.05 eV. Unless it is said below, a deep level stays put while those edges move, so its depth changes by that edge's shift.", "At a charge of +1, its 2 nearest Sn (at first 2.53 Å away) move about 0.25 Å inwards, and its 2 nearest Mg (at first 2.54 Å away) move about 0.25 Å outwards. At a charge of 0, with one unpaired electron and 60% of the atoms' spin on two Sn and two As, its 2 nearest Sn (at first 2.53 Å away) move about 0.25 Å inwards, and its 2 nearest Mg (at first 2.54 Å away) move about 0.05 Å inwards. At a charge of −1, its 2 nearest Sn (at first 2.53 Å away) move about 0.3 Å inwards, and its 2 nearest Mg (at first 2.54 Å away) move about 0.2 Å inwards.", "At a charge of +3 it or the atoms near it can rearrange, but the best such structure that was found misses being stable by 0.52 eV where it comes nearest: its 2 nearest Sn (at first 2.53 Å away) move about 0.55 Å outwards, and its 2 nearest Mg (at first 2.54 Å away) move about 0.5 Å outwards.", "These energies put the crystal 2 meV per atom above its competing phases of other formulas, which is within the functional's error, so it is taken as level with them, which narrows the chemical potentials' range or fixes them.", "At a charge of −1 the defect can capture a hole from the valence-band top, which frees 0.85 eV. The atoms then move, by 4.8 amu^½ Å in mass-weighted distance, and give 0.19 eV to phonons, so the emission peaks at 0.66 eV. Of that relaxation, 0.03 eV is the correction for the cell's size, mostly for the ions' polarisation beyond it. The motion and its forces are only those within the cell. By the forces that set off that motion, the phonons' mean energy is 15 meV, and so the Huang–Rhys factor is 13. That makes the band 0.12 eV wide at half its height in the cold, and 0.24 eV at 300 K. The two states' parabolas cross 0.58 eV up, which is the classical barrier to capture without light. Any error in HSE06's gap passes into these energies. Stiff modes rule the phonons' mean energy, so the Huang–Rhys factor is a lower bound. In our tests in GaN, this method's emission peaks were 0.15 to 0.9 eV too low.", "At a charge of +2, where it isn't stable, the last carriers may be the band's own, which only so small a cell holds near the defect. The charge 0 is stable by only 0.11 eV, which is within this method's error, so it may not be stable at all."]}, "run_times": {"this_property": ["Our DFT code, r²SCAN single point, 2 runs (8 atoms): 10 s (50 k-points) and 17 s (200 k-points) on 4 vCPUs (AMD EPYC).", "Our DFT code, r²SCAN single point with band energies, 3 runs (8 atoms): from 8 s (50 k-points, bands at 5 k-points) to 20 s (50 k-points, bands at 106 k-points) on 4 vCPUs (AMD EPYC), summing to 47 s.", "Our DFT code, HSE06 single point with band energies (8 atoms, 75 k-points, bands at 3 k-points): 2.0 min on 16 vCPUs (AMD EPYC).", "Our DFT code, r²SCAN DFPT Γ-point phonons, permittivity and Born charges with their ground state (8 atoms, 120 k-points, 8×8×8 k-mesh for the density and further k-points of its own for the field's response): 2.8 min on 16 vCPUs (AMD EPYC).", "pydefect, finite-size charge corrections, 15 runs: 2 s each on 4 vCPUs (AMD EPYC), summing to 30 s.", "Its runs, timed or not, include those on the perfect crystal, and any on an element, but not those behind its hull of competing phases."]}}